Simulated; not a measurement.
{"formula": "Ca3Ni7In2", "space_group": "R-3m", "property": "Bader charges", "method": {"name": "r²SCAN, with Bader's analysis of the density", "program": "our DFT code", "known_error": "In our tests on over 100 crystals, our DFT code's and VASP's mean charges of an element differed by 0.01 e in the median, and by about 0.3 e at most, in perchlorates, where our DFT code's match a calculation with all the electrons."}, "notes": ["A Bader charge is not an oxidation state: in a salt it's usually smaller, and in an alloy it also counts how the atoms share the space.", "Our own script averages the atoms' charges, and gives any maximum of the density on a bond between two like atoms of a non-metal or metalloid to those atoms.", "Electrons between the atoms, as in an electride, count as an atom's unless the density has a maximum there."], "structure": {"cell": {"a": 5.294, "c": 24.213}, "sites": [["Ca", "3a", 0, 0, 0], ["Ca", "6c", 0, 0, 0.1406], ["Ni", "3b", 0, 0, 0.5], ["Ni", "18h", 0.1604, 0.8396, 0.4202], ["In", "6c", 0, 0, 0.3308]], "relaxed_in": "r²SCAN", "starting_structure": "a calculated one from the Alexandria database"}, "values": {"mean_charges_e": {"Ca": 1.3, "Ni": -0.56, "In": 0.02}, "mean_basin_volumes_Å3": {"Ca": 13.3, "Ni": 16.9, "In": 18.8}}, "ground_state": {"method": "r²SCAN", "program": "our DFT code", "energy_above_hull_meV_per_atom": 98, "magnetic_order": "none"}, "run_times": {"this_property": ["Our DFT code, r²SCAN single point with Bader charges (12 atoms, 500 k-points): 74 s on 4 vCPUs (Intel Xeon)."]}}